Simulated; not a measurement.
{"formula": "Tl2MnBr4Cl2", "space_group": "I4/mmm", "property": "effective masses", "method": {"name": "r²SCAN+U+rVV10 without spin–orbit coupling or phonons, as the bare bands' conductivity masses, averaged over each edge's carriers at 300 K", "program": "The DFT code and BoltzTraP2 26.3.1", "known_error": "We have no test on magnets, whose masses depend strongly on the functional and the U."}, "notes": ["A carrier's mass is the harmonic mean over directions.", "The distance to the next band is the least at one k-point, among the states within 0.1 eV of the edge.", "The masses are averaged over magnetic domains.", "Spin–orbit coupling on its heavy atoms can change the masses markedly.", "The moments are held in their order, which a real crystal may have lost at 300 K. Another order, even of nearly the same energy, can halve or double a heavy mass.", "Values are capped at 50 mₑ. A heavier mass is only rough, and the interpolation's noise can make it far too light.", "These masses can depend strongly on the U, and with the same U two codes differed by a quarter in one of our tests. Real carriers in such a crystal may hop as small polarons, which are left out.", "The remaining notes are on the crystal's structure and ground state.", "In our tests on five chlorides and bromides, the gap in r²SCAN with a U was up to 1.5 eV too narrow.", "r²SCAN+U+rVV10 can choose the wrong magnetic order, or give one to a crystal that really has none."], "caution": "Some of these results are doubtful; see the notes after them.", "structure": {"cell": {"a": 7.131, "c": 9.758}, "sites": [["Tl", "4d", 0, 0.5, 0.25], ["Mn", "2a", 0, 0, 0], ["Br", "8h", 0.2448, 0.2448, 0], ["Cl", "4e", 0, 0, 0.2332]], "relaxed_in": "r²SCAN+U+rVV10 (U = 1.7 eV on Mn)", "starting_structure": "a calculated one from the Alexandria database"}, "values": {"electron_mass_mₑ": 0.88, "electron_masses_by_direction_mₑ": {"in the ab plane": 0.91, "along c": 0.83}, "electron_density_of_states_mass_mₑ": 0.82, "effective_density_of_conduction_states_at_300_K_per_cm3": 1.9e+19, "distance_to_the_next_conduction_band_of_its_spin_eV": 0.31, "hole_mass_mₑ": 1.0, "hole_masses_by_direction_mₑ": {"in the ab plane": 0.69, "along c": "over 50"}, "hole_density_of_states_mass_mₑ": 2.8, "effective_density_of_valence_states_at_300_K_per_cm3": 1.2e+20, "distance_to_the_next_valence_band_of_its_spin_eV": 0.07}, "ground_state": {"method": "r²SCAN+U+rVV10", "program": "dft", "energy_above_hull_meV_per_atom": 84, "magnetic_order": "antiferromagnetic"}, "notes_on_the_results": {"notes": ["Holes: 0.69 mₑ in the ab plane and over 120 along c, with a harmonic mean of 1.03. Their density-of-states mass, with all bands and valleys, is 2.84 mₑ. At the edge's own wavevector, the next band of its spin lies 0.10 eV lower. Among the states within 0.1 eV of the edge, that vertical distance falls to about 0.07 eV.", "The gap of these bands, 0.41 eV, is well under HSE06's, 1.08, but HSE06 can overstate the gaps of such compounds, so either may be the nearer.", "The real crystal may be a metal, without these band edges.", "The magnetic cell is twice as large as the crystal's primitive cell. That folds the bands, so the next band can be the same one, brought from another wavevector."]}, "run_times": {"this_property": ["r²SCAN+U+rVV10 single point with band energies, 5 runs (18 atoms, 192 k-points, spin-polarised): from 38 s (bands at 26 k-points) to 2.2 min (bands at 251 k-points) on 16 vCPUs, summing to 6.5 min.", "BoltzTraP2, band interpolation and Boltzmann transport (18 atoms, 14 bands, 401 irreducible k-points): 5 s on 4 vCPUs (AMD EPYC).", "Together these used 1.7 vCPU-hours."]}}